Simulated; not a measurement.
{"formula": "LuBr3", "space_group": "R-3", "property": "band gap", "method": {"name": "HSE06, without phonons or spin–orbit coupling, but for the values that name the coupling", "program": "dft"}, "notes": ["The change that spin–orbit coupling makes to the gap is from HSE06 made self-consistent with it.", "Coordinates of k are in the reciprocal axes of the conventional cell."], "values": {"band_gap_eV": 5.21, "gap_type": "indirect", "valence_top_at": "Γ", "conduction_bottom_at": "zone-boundary point k = (0, 0.5, 1)", "least_direct_gap_eV": 5.47, "least_direct_gap_at": "zone-boundary point k = (0, 0.5, 1)", "band_gap_with_spin_orbit_eV": 5.05, "least_direct_gap_with_spin_orbit_eV": 5.39}, "structure": {"cell": {"a": 6.89, "c": 18.944}, "sites": [["Lu", "6c", 0, 0, 0.1664], ["Br", "18f", 0.0008, 0.3493, 0.4172]], "relaxed_in": "r²SCAN+rVV10", "starting_structure": "a calculated one from the Alexandria database"}, "ground_state": {"method": "r²SCAN+rVV10", "program": "dft", "energy_above_hull_meV_per_atom": 0, "band_gap_eV": 4.44, "magnetic_order": "none"}, "notes_on_the_results": {"on_the_method": {"known_error": "In our tests on ten ionic halides to which it gave 4 to 6 eV, HSE06 was 1.1 to 2.6 eV narrower than the measured band gap."}}, "run_times": {"this_property": ["HSE06 single point with band energies (8 atoms, 25 k-points, bands at 3 k-points): 9 s on 16 vCPUs (AMD EPYC).", "r²SCAN+SOC single point with band energies (8 atoms, 3×3×3 k-mesh, with a search for the band edges over many further k-points): 7 s on 16 vCPUs (AMD EPYC).", "HSE06+SOC single point with band energies (8 atoms, 25 k-points, bands at 2 k-points): 80 s on 16 vCPUs (AMD EPYC).", "r²SCAN single point, 2 runs (8 atoms): 6 s (50 k-points) and 8 s (196 k-points) on 4 vCPUs (AMD EPYC).", "r²SCAN single point with band energies, 2 runs (8 atoms, 50 k-points): 7 s (bands at 19 k-points) and 9 s (bands at 41 k-points) on 4 vCPUs (AMD EPYC).", "Together these used 28 vCPU-minutes."]}}